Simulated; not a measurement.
{"formula": "Ba3MgIr2O9", "space_group": "P-3m1", "property": "relaxed structure and formation energy", "method": {"name": "r²SCAN", "program": "Our DFT code, and our DFT code for spin–orbit coupling, in r²SCAN's locally collinear form", "known_error": "On oxides and halides in our tests, it missed measured formation enthalpies by 0.07 eV per atom and volumes by 1% on average. Its competing phases and elements may have used any of our builds. Put on one zero, their energies agreed within 0.13 meV per atom in nine of ten, but about one magnetic run in fifty ended in another state."}, "notes": ["A learned potential took the relaxation's first steps, and DFT finished it. No distortion of lower symmetry was looked for, except any that an order of spins or orbitals brings, so the crystal may be unstable against one.", "The values with spin–orbit coupling rest on a further run, with no atom moved and the spins started along c. All the others leave it out. In our tests on six compounds, our DFT code and VASP differed by 0.01 eV per atom on average in the coupling's effect on the formation energy.", "The hull is built from a list of measured and predicted phases of these elements, in the same method. Most of those were relaxed by a learned potential and then loosely by DFT, which in a few left the potential's cell as it was.", "In our tests the cohesive energies of 22 transition metals missed by 0.4 eV per atom on average, and a compound carries its elements' errors in proportion.", "The states at the Fermi level are averaged over about 0.1 eV.", "A label such as Ba1 counts that element's sites, in the structure's order.", "The formation energy is relative to bcc Ba, hcp Mg, fcc Ir and O₂ molecules.", "Without a U, r²SCAN can turn an insulating oxide or halide with moments into a metal.", "The magnetic orders were compared without spin–orbit coupling, which is strong on Ir, and can change which is lowest.", "r²SCAN can give a metal moments that are too large, or that the real one lacks, and can choose the wrong order."], "caution": "Some of these results are doubtful; see the notes after them.", "values": {"formation_energy_eV_per_atom": -2.142, "energy_above_hull_meV_per_atom": 9, "cohesive_energy_eV_per_atom": 5.32, "band_gap_eV": 0.0, "states_at_fermi_level_per_eV_per_atom": 0.17, "unenhanced_sommerfeld_coefficient_mJ_per_K2_per_mol_of_atoms": 0.41, "density_g_per_cm3": 8.12, "volume_Å3_per_atom": 13.15, "magnetic_order": "antiferromagnetic", "kind_of_order_is_decided_in_this_method": true, "net_moment_μB_per_formula_unit": 0.0, "formation_energy_with_spin_orbit_eV_per_atom": -2.158, "band_gap_with_spin_orbit_eV": 0.0, "states_at_fermi_level_with_spin_orbit_per_eV_per_atom": 0.22, "dimensions_of_bonding": 3, "is_polar": false, "nearest_neighbours_Å": {"Ir–O": 1.94, "Mg–O": 2.1, "Ba–O": 2.84}, "neighbours": {"Ba1": "12 O (6 at 2.84 and 6 at 2.85 Å) [BaO₁₂ cuboctahedron]", "Ba2": "12 O (3 at 2.84, 6 at 2.85 and 3 at 2.89 Å) [BaO₁₂ cuboctahedron]", "Mg": "6 O at 2.10 Å [MgO₆ octahedron]", "Ir": "6 O (3 at 1.94 and 3 at 2.02 Å) [IrO₆ octahedron]", "O1": "2 Ir at 2.02 Å (180° apart) and 4 Ba (2 at 2.85 and 2 at 2.89 Å)", "O2": "1 Ir at 1.94 Å, 1 Mg at 2.10 Å and 4 Ba (2 at 2.84 and 2 at 2.85 Å)"}, "shortest_distances_of_other_pairs_Å": {"Ba–Ir": 3.46, "Ba–Mg": 3.48, "Ba–Ba": 3.99}, "lowest_mixture_of_other_formulas": [{"formula": "Ba4MgIr3O12", "space_group": "R-3m", "share_of_atoms": 0.667, "formation_energy_eV_per_atom": -2.071, "structure_is_by_analogy": true}, {"formula": "Ba2MgIrO6", "space_group": "Fm-3m", "share_of_atoms": 0.333, "formation_energy_eV_per_atom": -2.313, "structure_is_from": "Alexandria"}], "energy_above_that_mixture_meV_per_atom": 9}, "structure": {"cell": {"a": 5.705, "c": 6.996}, "sites": [["Ba", "1a", 0, 0, 0], ["Ba", "2d", "1/3", "2/3", 0.3388], ["Mg", "1b", 0, 0, 0.5], ["Ir", "2d", "1/3", "2/3", 0.833], ["O", "3e", 0.5, 0, 0], ["O", "6i", 0.1726, 0.8274, 0.6748]], "relaxed_in": "r²SCAN", "before_relaxation": {"source": "a calculated one from the Alexandria database", "space_group": "P-3m1", "cell": {"a": 5.776, "c": 7.08}, "sites": [["Ba", "1a", 0, 0, 0], ["Ba", "2d", "1/3", "2/3", 0.3382], ["Mg", "1b", 0, 0, 0.5], ["Ir", "2d", "1/3", "2/3", 0.8331], ["O", "3e", 0.5, 0, 0], ["O", "6i", 0.1724, 0.8276, 0.6746]]}}, "notes_on_the_results": {"notes": ["Through its 12 O, Ba1 shares faces with 6 Ba, 2 Mg and 6 Ir, and corners with 12 Ba. Through its 12 O, Ba2 shares faces with 6 Ba, 3 Mg and 5 Ir, and corners with 12 Ba. Through its 6 O, Mg shares faces with 8 Ba, and corners with 6 Ir. Through its 6 O, Ir shares faces with 8 Ba, and corners with 3 Mg and 3 Ir (Ir–O–Ir 180°).", "Another structure of this formula, one from the Materials Project in space group P6_3/mmc, lies 2 meV per atom below the crystal, which counts as a tie, and its volume is about 4% larger.", "The Ir ions lie on a symmetry axis and, by a rough count from the net moment, may have their d level partly filled, and no run started from a Jahn–Teller distortion that alternates from ion to ion. So r²SCAN could have missed a gap that needs such a distortion, or an order of the orbitals or charges.", "By the formula's charges, its Ir has four 5d electrons, and in an octahedron spin–orbit coupling usually leaves such an ion with no moment (J = 0). So the real crystal may well have no moments on Ir, and no order of them. In our tests K₂OsBr₆ and Ba₂YIrO₆ kept their moments even with the coupling, though both are really non-magnetic (Warzanowski et al., doi:10.1103/PhysRevB.108.125120, 2023; and Hammerath et al., arXiv:1707.06027, 2017).", "With spin–orbit coupling, Ir's spin density can point many ways within each atom, and r²SCAN has no unique form for that. The run with it takes the locally collinear form, which follows the spin's direction at each point. The gap and Ir's spin can depend strongly on that choice, and on the code. The projected form, which is our DFT code's default and takes only the spin along one axis, tends to give narrower gaps, and the multicollinear form wider ones. None is known to be the most accurate. We haven't tested this form's energies or densities of states against another code."]}, "run_times": {"relaxation_and_ground_state": ["The learned potential PET-MAD, first guess at the structure, which DFT may not use (15 atoms): 10 s on 4 vCPUs (Intel Xeon).", "Our DFT code, r²SCAN single point, 4 runs (15 atoms): from 13 s (4×4×4 k-mesh, spin-polarised) to 47 s (144 k-points, spin-polarised, light settings) on 4 vCPUs (AMD EPYC), summing to 92 s.", "Our DFT code, r²SCAN single point, 12 runs (spin-polarised): from 11 s (15 atoms, 384 k-points, light settings) to 92 s (60 atoms, 144 k-points) on 16 vCPUs (AMD EPYC), summing to 5.2 min.", "Our DFT code, r²SCAN relaxation, 2 runs (spin-polarised, 5 steps): 13 s (15 atoms, 243 k-points) and 57 s (60 atoms, 54 k-points) on 16 vCPUs (AMD EPYC).", "Our DFT code, r²SCAN single point with band energies (30 atoms, 288 k-points, bands at 69 k-points, spin-polarised): 46 s on 16 vCPUs (AMD EPYC).", "Our DFT code, r²SCAN single point (30 atoms, 75 k-points, with the density of states on a finer mesh, spin-polarised): 27 s on 16 vCPUs (Intel Xeon).", "Our DFT code, r²SCAN+SOC single point (30 atoms, 75 k-points, with the density of states on a finer mesh): 7.0 min on 16 vCPUs (Intel Xeon).", "Together these used 4.0 vCPU-hours."]}}